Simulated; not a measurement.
{"formula": "MgGa2S4", "space_group": "C2/c", "property": "the electronic and static permittivities, Born charges and optical vibrations at Γ", "method": {"name": "the dielectric response, starting from the crystal as relaxed in RPBE", "program": "our DFT code", "run_in": "RPBE", "as_run": ["Our DFT code calculated the response to a field and the vibrations at Γ by perturbation theory in RPBE, for the relaxed crystal. The k-mesh may be coarse for the vibrations. It wasn't refined further, since a small error in their forces would change the static permittivity by under 4%."], "by_quantity": ["birefringence: RPBE, of the electrons alone, at long wavelengths; in size", "refractive index: RPBE, of the electrons alone, at long wavelengths"], "in_general": "Perturbation theory gives the electronic permittivity and, except in most magnets, the Born charges. Where it can't take the ground state's functional, another stands in. Harmonic vibrations give the ions' part. Against measurements, r²SCAN's electronic permittivity was typically 5% off (HSE06's 2%), at worst 31% high or 66% low, and the top frequency 3%. Across 120 crystals, r²SCAN's static permittivity was typically 4% off below 20, and 21% above. Our DFT code gives the electrons' response and force constants. A repeat uses VASP. Our own scripts take slopes where runs give only forces or Berry phases, impose symmetry and sum rules, find the modes, and apply Gonze and Lee's formulas."}, "notes": ["Our DFT code calculated the response to a field and the vibrations at Γ by perturbation theory in RPBE, for the relaxed crystal. The k-mesh may be coarse for the vibrations. It wasn't refined further, since a small error in their forces would change the static permittivity by under 4%."], "structure": {"cell": {"a": 13.328, "b": 23.129, "c": 6.54, "beta": 107.95}, "sites": [["Mg", "4e", 0, 0.045, 0.25], ["Mg", "4e", 0, 0.2213, 0.25], ["Mg", "4e", 0, 0.8699, 0.25], ["Ga", "8f", 0.1895, 0.2997, 0.8562], ["Ga", "8f", 0.2183, 0.3742, 0.3907], ["Ga", "8f", 0.2239, 0.4596, 0.8927], ["S", "8f", 0.1011, 0.0442, 0.9766], ["S", "8f", 0.1037, 0.1344, 0.4776], ["S", "8f", 0.1196, 0.3048, 0.4937], ["S", "8f", 0.129, 0.2187, 0.998], ["S", "8f", 0.1398, 0.3825, 0.0119], ["S", "8f", 0.15, 0.4594, 0.5119]], "relaxed_in": "RPBE", "starting_structure": "a calculated one from the Materials Project"}, "values": {"electronic_permittivity": 5.34, "static_permittivity": 10.4, "refractive_index": 2.311, "birefringence": 0.13, "lowest_optical_vibration_at_Γ_in_cm⁻¹": 54, "highest_vibration_at_Γ_without_the_longitudinal_shift_in_cm⁻¹": 420, "highest_vibration_at_Γ_with_the_longitudinal_shift_in_cm⁻¹": 420}, "notes_on_the_results": {"notes": ["Electronic permittivity ε∞, with the ions held: 5.44 along b, and from 4.99 to 5.59 in the plane of a and c, with a mean of 5.34. Well below the gap and above the vibrations, the mean gives a refractive index of 2.311, and the birefringence is 0.130.", "Born charges in e, as means over directions, with their range over an element's sites: Mg +2.23 to +2.72, Ga +2.47 to +2.59, S −1.93 to −1.79.", "Static permittivity, with the ions free and the cell held: 10.7 along b, and from 9.90 to 10.5 in the plane of a and c, with a mean of 10.4. Of the 5.02 that the ions add to the mean, 0.39 comes from the vibration at 263 cm⁻¹ (kinetic energy 72% S, 15% Mg and 13% Ga). The lowest vibration that adds 0.1 or more is at 79 cm⁻¹ (72% S, 16% Mg and 12% Ga), and adds 0.27. The polar vibrations' mean frequency, weighted by what each adds and taken over inverse squares, is 164 cm⁻¹.", "Optical vibrations at Γ, without the longitudinal shift, run from 54 to 420 cm⁻¹, and number 123. The lowest one's kinetic energy is 70% Ga and 30% S, and the highest one's 76% S and 24% Ga. With the field that a long polar wave brings, the polar vibrations reach 413 cm⁻¹ at most, so the highest frequency is still the 420 of one that isn't polar."]}, "run_times": {"this_calculation": ["Our DFT code, RPBE DFPT Γ-point phonons, permittivity and Born charges with their ground state (42 atoms, 16 k-points, 16-point k-mesh for the density and further k-points of its own for the field's response): 5.0 min on 16 vCPUs (AMD EPYC)."]}}